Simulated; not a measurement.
{"formula": "K3CoCl5", "space_group": "I4/mcm", "property": "effective masses", "method": {"name": "r²SCAN+U+rVV10 without spin–orbit coupling or phonons, as the bare bands' conductivity masses, averaged over each edge's carriers at 300 K", "program": "The DFT code and BoltzTraP2 26.3.1"}, "notes": ["A carrier's mass is the harmonic mean over directions.", "The distance to the next band is the least at one k-point, among the states within 0.1 eV of the edge.", "The moments are held in their order, which a real crystal may have lost at 300 K. Another order, even of nearly the same energy, can halve or double a heavy mass.", "Values are capped at 50 mₑ. A heavier mass is only rough, and the interpolation's noise can make it far too light.", "These masses can depend strongly on the U, and with the same U two codes differed by a quarter in one of our tests. Real carriers in such a crystal may hop as small polarons, which are left out.", "Coordinates of k are in the reciprocal axes of the conventional cell.", "The remaining notes are on the crystal's structure and ground state.", "In our tests on five chlorides and bromides, the gap in r²SCAN with a U was up to 1.5 eV too narrow.", "r²SCAN+U+rVV10 can choose the wrong magnetic order, or give one to a crystal that really has none."], "caution": "Some of these results are doubtful; see the notes after them.", "structure": {"cell": {"a": 8.282, "c": 13.976}, "sites": [["K", "4a", 0, 0, 0.25], ["K", "8h", 0.158, 0.658, 0], ["Co", "4b", 0, 0.5, 0.25], ["Cl", "4c", 0, 0, 0], ["Cl", "16l", 0.151, 0.651, 0.3506]], "relaxed_in": "r²SCAN+U+rVV10 (U = 2.3 eV on Co)", "starting_structure": "a calculated one from the Alexandria database"}, "values": {"electron_mass_mₑ": "over 50", "electron_masses_by_direction_mₑ": {"in the ab plane": "over 50", "along c": "over 50"}, "electron_density_of_states_mass_mₑ": 21, "effective_density_of_conduction_states_at_300_K_per_cm3": 2.4e+21, "conduction_bottom_at": "zone-boundary point k = (0, 0, 1)", "distance_to_the_next_conduction_band_of_its_spin_eV": 0.05, "hole_mass_mₑ": 8.1, "hole_masses_by_direction_mₑ": {"in the ab plane": 7.1, "along c": 11}, "hole_density_of_states_mass_mₑ": 9.9, "effective_density_of_valence_states_at_300_K_per_cm3": 7.8e+20, "valence_top_at": "Γ", "distance_to_the_next_valence_band_of_its_spin_eV": 0.05}, "ground_state": {"method": "r²SCAN+U+rVV10", "program": "dft", "energy_above_hull_meV_per_atom": 4, "magnetic_order": "antiferromagnetic", "kind_of_order_is_decided_in_this_method": false}, "notes_on_the_results": {"notes": ["Electrons, whose edge lies at the zone-boundary point k = (0, 0, 1): 270 mₑ in the ab plane and 180 along c, with a harmonic mean of 230. Their density-of-states mass, with all bands and valleys, is 21.0 mₑ. At the edge's own wavevector, the next band of its spin lies 0.11 eV higher. Among the states within 0.1 eV of the edge, that vertical distance falls to about 0.05 eV.", "The remaining notes are on the crystal's structure and ground state.", "The magnetic order is undecided, since the lowest states are too close to rank with confidence.", "The gap depends on the order: in r²SCAN+U+rVV10 and on the same k-points, another state, with a net moment of 3.0 μB per formula unit, has a gap that is 0.14 eV narrower."], "on_the_method": {"known_error": "We have no test on magnets or on bands as narrow as its electrons' and holes', whose masses depend strongly on the functional and the U, and whose real carriers often hop as small polarons."}}, "run_times": {"this_property": ["r²SCAN+U+rVV10 single point with band energies, 5 runs (18 atoms, 75 k-points, spin-polarised): from 29 s (bands at 18 k-points) to 4.1 min (bands at 320 k-points) on 16 vCPUs, summing to 8.9 min.", "BoltzTraP2, band interpolation and Boltzmann transport (18 atoms, 22 bands, 126 irreducible k-points): 6 s on 4 vCPUs (Intel Xeon).", "Together these used 2.4 vCPU-hours."]}}